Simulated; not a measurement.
{"formula": "CrSn3(PO4)6", "space_group": "R3", "property": "band gap", "method": {"name": "HSE06, without phonons or spin–orbit coupling, but for the values that name the coupling", "program": "dft", "known_error": "In our tests on eight compounds of Cr, Fe, Co or Ni without moments, HSE06's gap was always wider than the measured one, by 0.5 to 2.3 eV, about as much as it lay above plain r²SCAN's."}, "notes": ["HSE06's band edges were sought on its k-mesh, at points where the ground state's bands lie at or near their edges, and where its own levels pointed to a narrower gap. So a place that symmetry doesn't fix is usually taken from those bands, and is only rough.", "The change that spin–orbit coupling makes to the gap is from HSE06 made self-consistent with it.", "Coordinates of k are in the reciprocal axes of the conventional cell."], "caution": "The crystal's structure or ground state is in some doubt; see the notes after the results.", "values": {"band_gap_eV": 1.64, "gap_type": "direct", "valence_top_at": "near k = (0, 0, 0.41)", "conduction_bottom_at": "near k = (0, 0, 0.41)", "least_direct_gap_eV": 1.64, "band_gap_with_spin_orbit_eV": 1.63, "least_direct_gap_with_spin_orbit_eV": 1.63}, "structure": {"cell": {"a": 8.418, "c": 22.153}, "sites": [["Cr", "3a", 0, 0, -0.0006], ["Sn", "3a", 0, 0, 0.2117], ["Sn", "3a", 0, 0, 0.5007], ["Sn", "3a", 0, 0, 0.7176], ["P", "9b", 0.003, 0.2835, 0.1067], ["P", "9b", 0.0132, 0.7215, 0.6074], ["O", "9b", 0.0602, 0.84, 0.2636], ["O", "9b", 0.0002, 0.179, 0.0477], ["O", "9b", -0.033, 0.1807, 0.7663], ["O", "9b", 0.0841, 0.8565, 0.5549], ["O", "9b", 0.1323, 0.6568, 0.333], ["O", "9b", 0.1865, 0.446, 0.8251], ["O", "9b", 0.2012, 0.4357, 0.1162], ["O", "9b", 0.1571, 0.6579, 0.618]], "relaxed_in": "r²SCAN", "starting_structure": "a calculated one from the Materials Project"}, "ground_state": {"method": "r²SCAN", "program": "dft", "energy_above_hull_meV_per_atom": 68, "band_gap_eV": 0.91, "band_gap_with_spin_orbit_eV": 0.9, "magnetic_order": "none"}, "notes_on_the_results": {"notes": ["The valence bands are as high at a point near k = (0.18, 0.02, 0.41), to within 0.01 eV.", "The conduction bands are as low at Γ, to within 0.01 eV.", "The remaining notes are on the crystal's structure and ground state.", "The crystal's relaxation moved far from the starting structure."]}, "run_times": {"this_property": ["HSE06 single point with band energies, 2 runs (34 atoms): 63 s (2×2×2 k-mesh, bands at 2 k-points) and 3.5 min (50 k-points, bands at 4 k-points) on 16 vCPUs (Intel Xeon).", "HSE06+SOC single point with band energies (34 atoms, 2×2×2 k-mesh, bands at 2 k-points): 3.8 min on 32 vCPUs (Intel Xeon).", "Together these used 3.2 vCPU-hours."]}}